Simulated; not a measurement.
{"formula": "Cr", "space_group": "Im-3m", "property": "dilute substitutional solute", "of": {"solute": "Ga"}, "method": {"name": "r²SCAN supercell, relaxed in a fixed cell and corrected for its strain", "program": "dft", "known_error": "In pure non-magnetic metals, plain r²SCAN missed 22 measured heats of solution by 0.13 eV on average and up to 0.5, 32 changes of volume by 0.6 Å³ and up to 3.8, with transition metals' the worst, and 18 bindings with a vacancy by 0.07 eV and up to 0.2, and all three heats at saturation were 0.3 to 0.7 eV too high; no magnet was checked in this functional."}, "notes": ["One atom of Ga took the place of one of Cr in an antiferromagnetic supercell of 64 atoms that repeats every 10.3 Å, and the atoms were relaxed in the fixed cell.", "No site between the atoms was calculated. Each relaxation kept its starting symmetry, so a lower form with less would have been missed. Zero-point motion and the entropy of vibrations are left out.", "The remaining notes are on the crystal's structure and ground state.", "r²SCAN can give a metal moments that are too large, or that the real one lacks, and can choose the wrong order.", "r²SCAN's large moments on Cr made several metals' volumes over 5% too large in our tests."], "caution": "The crystal's structure or ground state is in some doubt; see the notes after the results.", "structure": {"cell": {"a": 2.961}, "sites": [["Cr", "2a", 0, 0, 0]], "relaxed_in": "r²SCAN", "starting_structure": "a measured one from the Crystallography Open Database"}, "values": {"replaces": "Cr", "heat_of_solution_from_its_element_eV": -0.25, "heat_of_solution_at_saturation_eV": 0.01, "change_of_volume_Å3_per_solute_atom": 2.2}, "ground_state": {"method": "r²SCAN", "program": "dft", "energy_above_hull_meV_per_atom": 0, "magnetic_order": "antiferromagnetic"}, "notes_on_the_results": {"notes": ["Its heat of solution is −0.25 eV, counted from α-Ga (space group Cmce), so dissolving it gives off heat. At saturation the heat is 0.01 eV, with a chemical potential, counted from the element at 0 K, of −0.25 eV for Ga, in equilibrium with solid CrGa (structure by analogy). With little or no cost even then, it may dissolve far beyond the dilute limit, or form a compound that isn't listed.", "Relaxing moves the nearest atoms: 14 Cr by 0.01 Å outwards on average. By the cell's stress and the host's bulk modulus, each atom of Ga would swell the crystal by 2.2 Å³, or 17% of a mean atom's volume. The Ga has next to no moment.", "The remaining notes are on the crystal's structure and ground state.", "Its volume ends 8% larger than in the measured structure from which it began, which is beyond the usual error.", "Learned potentials relaxed some other structures of this formula and put them higher, and DFT didn't calculate them, so one may still be lower."]}, "run_times": {"this_property": ["Choice of a supercell: 4 s on 16 vCPUs (AMD EPYC).", "r²SCAN single point, 3 runs (2 atoms, 6,912 k-points, spin-polarised): 6 to 7 s each on 4 vCPUs (AMD EPYC), summing to 19 s.", "r²SCAN single point (64 atoms, 6×6×6 k-mesh, spin-polarised): 94 s on 16 vCPUs (AMD EPYC).", "r²SCAN relaxation in a fixed cell, 2 runs (64 atoms, 3×3×3 k-mesh, spin-polarised): 29 s (4 steps) and 30 s (3 steps) on 16 vCPUs (AMD EPYC).", "Together these used 43 vCPU-minutes.", "Its runs, timed or not, include those on the perfect crystal, but not any shared ones behind its elements' energies and its competing phases."]}}